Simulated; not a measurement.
{"formula": "NaCeP2Se6", "space_group": "P2_1/c", "property": "relaxed structure and ground state", "method": {"name": "r²SCAN+D3", "program": "dft", "in_general": "The crystal is relaxed with density functional theory in a plane-wave PAW code, using r²SCAN+D3, with spin. That is r²SCAN, a meta-GGA functional, with the D3(BJ) correction for dispersion forces. DFT starts from a learned potential's guess (PET-MAD or PET-OMat) where that lies near the starting structure, and from the starting structure too where the guess goes far. A few collinear magnetic orders are tried wherever a moment survives, and the relaxation keeps the starting symmetry unless such an order lowers it. All this is at 0 K, for perfectly ordered crystals, without zero-point energy, spin–orbit coupling or a Hubbard U. D3 adds an attraction between pairs of atoms, whose strength goes by their elements and their numbers of neighbours. It is used with Becke–Johnson damping and without its three-body term. D4 has one, but its pair terms differ too, since they depend on charges and have other fitted numbers. In the binding between layers, chains or molecules, that difference outweighed the triples in about half of 38 crystals that we compared. For some elements the pairs' strength can change abruptly with the number of neighbours, which put steps of up to 75 meV per atom in the energies of their measured crystals as we scaled the cells. Such steps turned up with Cr, Mn, Fe, Co, Ni, Ge, Mo, Tc, Ru, Pd, In, Sn, W, Re, Tl and Pb, though seldom with some of them."}, "notes": ["r²SCAN leaves the 4f electron of trivalent Ce at the Fermi level, which can make an insulator a metal. A partly filled 4f shell has several states in r²SCAN, and a calculation can end in one that is up to 0.1 eV per atom above the lowest."], "caution": "Some of these results are doubtful; see the notes after them.", "values": {"volume_Å3_per_atom": 25.12, "density_g_per_cm3": 4.62, "formation_energy_eV_per_atom": -0.933, "band_gap_eV": 0.98, "least_direct_gap_eV": 0.98, "magnetic_order": "ferromagnetic", "net_spin_moment_μB_per_formula_unit": 1.0, "largest_atomic_spin_moment_μB": 1.0}, "structure": {"cell": {"a": 12.086, "b": 7.673, "c": 11.67, "beta": 111.79}, "sites": [["Na", "4e", 0.1426, 0.1104, 0.3764], ["Ce", "4e", 0.3419, 0.6078, 0.5876], ["P", "4e", 0.1914, 0.6123, 0.2463], ["P", "4e", 0.3185, 0.0998, 0.7478], ["Se", "4e", 0.0826, 0.5014, 0.3386], ["Se", "4e", 0.112, 0.6993, 0.0553], ["Se", "4e", 0.2039, 0.2062, 0.1257], ["Se", "4e", 0.3074, 0.6784, 0.8522], ["Se", "4e", 0.4053, 0.1958, 0.9374], ["Se", "4e", 0.4488, 0.5258, 0.183]], "relaxed_in": "r²SCAN+D3", "starting_structure": "a measured one from the Crystallography Open Database", "before_relaxation": {"space_group": "P2_1/c", "cell": {"a": 12.142, "b": 7.698, "c": 11.74, "beta": 111.55}, "sites": [["Na", "4e", 0.1402, 0.1071, 0.3767], ["Ce", "4e", 0.3431, 0.6059, 0.5885], ["P", "4e", 0.1934, 0.6123, 0.249], ["P", "4e", 0.3186, 0.0991, 0.7478], ["Se", "4e", 0.0863, 0.5017, 0.3432], ["Se", "4e", 0.1132, 0.7015, 0.0594], ["Se", "4e", 0.2031, 0.2074, 0.1269], ["Se", "4e", 0.3101, 0.6794, 0.8541], ["Se", "4e", 0.4062, 0.1951, 0.9365], ["Se", "4e", 0.4485, 0.5257, 0.182]]}}, "measured": ["Measured at an unlisted temperature: a = 12.142 Å, b = 7.698 Å, c = 11.740 Å and β = 111.55° (Aitken et al., Inorganic Chemistry, 2001; COD 4317421). The relaxed volume is 1.5% smaller. In the measured cell, the relaxed fractional coordinates put every atom within 0.06 Å of its measured place."], "notes_on_the_results": {"notes": ["Relaxed NaCeP₂Se₆: space group P2_1/c, 40 atoms in the primitive cell, 25.12 Å³ per atom, 4.62 g/cm³", "Neighbours: Na has 8 Se at 3.06 to 3.52 Å [1 more Se at 4.21 Å]. Ce has 9 Se at 3.05 to 3.49 Å. P1 and P2 have 3 Se at 2.16 to 2.21 Å and 1 P at 2.23 Å. Se1 has 1 P at 2.16 Å, 2 Na at 3.06 and 3.08 Å and 1 Ce at 3.49 Å. Se2 and Se3 have 1 P at 2.17 to 2.18 Å, 1 Ce at 3.05 to 3.06 Å and 2 Na at 3.06 to 3.52 Å. Se4 and Se5 have 1 P at 2.19 Å, 1 Na at 3.06 to 3.33 Å and 2 Ce at 3.09 to 3.31 Å. Se6 has 1 P at 2.21 Å and 2 Ce at 3.10 and 3.12 Å. The shortest Ce–P distance is 3.71 Å and Na–P 3.75 Å.", "Formation energy: −0.933 eV per atom, from bcc Na (space group Im-3m), fcc Ce (space group Fm-3m), black P (space group Cmce; measured enthalpies usually start from red P or else from white P, which lies higher) and trigonal Se (space group P3_121).", "Magnetism: undecided, since the lowest states are too close to rank with confidence. One has opposed spins and no net moment, and the results here are for another, which is ferromagnetic, with a net moment of 1.00 μB per formula unit (μ₀M = 0.046 T). The pairs that Se bridges at over 140° are Ce–Se–Ce at 6.23 Å (153°). The moments within atomic spheres, whose radii are about 0.4 of each atom's shortest bond and so grow with it, are Ce 1.00 μB.", "This is the lowest state found from 15 collinear starts. On the structure relaxed from parallel spins, rougher runs with fewer k-points give the states these energies in meV per Ce, by the share of Ce–Ce pairs that are opposed: all at 5.23 Å, none at 5.74 Å, all at 6.23 Å and none at 7.92 Å, −1.0; none at 5.23 Å, all at 5.74 Å, all at 6.23 Å and all at 7.92 Å, −1.0; none at 5.23 Å, none at 5.74 Å, none at 6.23 Å and all at 7.92 Å, −0.4; none at 5.23 Å, half at 5.74 Å, half at 6.23 Å and none at 7.92 Å, −0.3; parallel, 0. With the full k-points, and relaxed only where that promised a gain, the best other state lies within 0.1 meV per Ce of it. The list leaves out further states, from −0.1 up.", "Band gap (r²SCAN+D3): 0.98 eV, direct, at the zone-boundary point k = (0.5, 0, 0). Both edges belong to the majority spin. The conduction bands are as low at Γ, to within 0.01 eV. Here k is in the reciprocal axes of the conventional cell."]}, "run_times": {"this_calculation": ["The learned potential PET-MAD, first guess at the structure, which DFT may not use (40 atoms): 13 s on 4 vCPUs (Intel Xeon).", "r²SCAN+D3 single point, 21 runs: from 51 s (40 atoms, 18 k-points, spin-polarised, light settings) to 30 min (80 atoms, 8 k-points, spin-polarised, light settings) on 16 vCPUs, summing to 1.9 h.", "r²SCAN+D3 single point, 3 runs (spin-polarised): from 12 min (40 atoms, 48 k-points) to 68 min (160 atoms, 6 k-points, light settings) on 32 vCPUs (AMD EPYC), summing to 1.7 h.", "r²SCAN+D3 relaxation (40 atoms, 24 k-points, spin-polarised, 8 steps): 30 min on 16 vCPUs (Intel Xeon).", "r²SCAN+D3 single point, with its SCF unconverged, 3 runs (spin-polarised): from 7.7 min (80 atoms, 8 k-points, light settings) to 38 min (160 atoms, 6 k-points, light settings) on 16 vCPUs (AMD EPYC), summing to 56 min.", "r²SCAN+D3 single point with band energies, 2 runs (40 atoms, 48 k-points, spin-polarised): 10 min (bands at 38 k-points) and 18 min (bands at 62 k-points) on 16 vCPUs.", "s-dftd3, D3 dispersion energies at several volumes (40 atoms): 1 s on 4 vCPUs (Intel Xeon).", "Together these used 115 vCPU-hours."]}}